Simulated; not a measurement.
{"formula": "HgIn4As4Se", "space_group": "R3m", "property": "point defect", "of": {"defect": "In vacancy", "site": ["In", "3a", 0, 0, 0.5965]}, "method": {"name": "r²SCAN+rVV10 supercell at one k-point, searched from several starting structures in PBEsol, corrected for its size, and set against HSE06's band edges", "program": "VASP 6.6.1, with our DFT code for the band edges and the permittivity, and pydefect 0.10.1 for the correction", "known_error": "This sort of defect wasn't checked systematically, but donors' levels deeper than 0.1 eV were 0.4 eV from measured ones on average, and anion vacancies' 0.6 eV; formation energies were 0.5 eV off for Schottky and Frenkel pairs, nearly all in halides, and a like calculation of neutral oxygen vacancies was 0.8 eV off; those tests had no host whose gap r²SCAN closes."}, "notes": ["At a charge of −1 or above, the vacancy's holes can bond the anions around it in many ways. So further starting structures brought those anions together, or moved one towards the empty site. The most promising new structures, if any, were also relaxed in r²SCAN+rVV10, and count where it finds them clearly lower. A still lower one isn't ruled out."], "caution": "Some of these results are doubtful; see the notes after them.", "values": {"host_band_gap_eV": 0.3, "stable_charges": [1, 0], "transition_levels": [{"charges": "+1/0", "above_valence_band_eV": 0.3, "below_conduction_band_eV": 0.0, "kind": "shallow donor"}], "formation_energy_with_fermi_level_at_valence_band_top_eV": {"+1": 2.09, "0": 2.39, "-1": 3.05}, "formation_energy_with_fermi_level_in_mid_gap_eV": 2.24, "growth_for_these_energies": {"favours_the_defect": "most", "chemical_potentials_from_elements_at_0_K_eV": {"In": -0.72}, "in_equilibrium_with": ["the phases into which the crystal would decompose, in its place", "elemental As", "solid InAs from the Materials Project"]}}, "structure": {"cell": {"a": 4.304, "c": 52.931}, "sites": [["Hg", "3a", 0, 0, 0], ["In", "3a", 0, 0, 0.1972], ["In", "3a", 0, 0, 0.3978], ["In", "3a", 0, 0, 0.5965], ["In", "3a", 0, 0, 0.7975], ["As", "3a", 0, 0, 0.0483], ["As", "3a", 0, 0, 0.2471], ["As", "3a", 0, 0, 0.4477], ["As", "3a", 0, 0, 0.8474], ["Se", "3a", 0, 0, 0.6458]], "relaxed_in": "r²SCAN+rVV10", "starting_structure": "a calculated one, made by putting other elements into a structure from the Materials Project or the Crystallography Open Database and relaxing it with the learned potential PET-OMat"}, "ground_state": {"method": "r²SCAN+rVV10", "program": "our DFT code", "energy_above_hull_meV_per_atom": 10, "magnetic_order": "none"}, "notes_on_the_results": {"notes": ["Charges from +1 to −3 were calculated, in a supercell of 70 atoms whose images lie 11.4 Å apart. There, at one mean-value k-point, away from Γ, VASP relaxed 25 defect structures with PBEsol, and then, with r²SCAN+rVV10, the best at each charge that the defect held. A relaxation stops, often at its first step in the second functional, once it is predicted to gain under 4 meV more in the first or 8 meV in the second, and that gain is counted. One that runs out of steps may have up to 50 meV left. The size correction (after Kumagai and Oba) uses a static permittivity of 14.5 to 15.3 by axis, from our DFT code's perturbation theory with r²SCAN. That functional gives this crystal next to no gap, so the permittivity is a rough one, from a coarse k-mesh that avoids the points of high symmetry. Of three sites it is on the one that is lowest at a charge of −3, by 0.41 and 0.51 eV in PBEsol. Its other charges were started only there, and on another site its levels may differ. Of the four sites that In has, only three were calculated.", "Aligned by the mean electrostatic potential, HSE06's valence-band top lies 0.15 eV below r²SCAN+rVV10's, and its conduction-band bottom 0.14 eV above r²SCAN+rVV10's, whose gap is 0.01 eV with the supercell's settings. Since its bands meet or nearly do, r²SCAN+rVV10's edges needn't be the same states as HSE06's, so whatever rests on them is rough. Spin–orbit coupling is left out, and may narrow that gap by up to a few tenths of an eV. Unless it is said below, a deep level stays put while those edges move, so its depth changes by that edge's shift.", "The level (+1/0) is shallow: no deeper state of its electron was found by a search that began in PBEsol, and a hydrogen-like model with a calculated band mass of 0.049 free-electron masses binds it by under 0.01 eV.", "At a charge of +1, one Se atom nearby moves 2.4 Å, into the empty site, and then has 2 As at 2.43 Å.", "At a charge of −1 it or the atoms near it can rearrange, but the best such structure that was found misses being stable by 0.36 eV where it comes nearest: one Se atom nearby moves 1.3 Å towards the site, and then has 1 As at 2.52 Å and 2 Hg at 2.75 Å.", "These energies put the crystal 10 meV per atom above its competing phases of other formulas, which is within the functional's error, so it is taken as level with them, which narrows the chemical potentials' range or fixes them.", "With the Fermi level at the valence-band top, the formation energy is 3.30 eV at a charge of −2 and 3.77 eV at −3. By these runs those charges are never stable, and in a larger cell the defect may not keep them.", "With so narrow a gap in r²SCAN the bands are far from parabolic, so the band mass is rough, and so is a shallow level's depth. Only the nearest neighbours are listed, so longer bonds may be left out.", "The remaining notes are on the crystal's structure and ground state.", "The ground state's bands, in r²SCAN+rVV10, touch or overlap only slightly, and that functional can close a real gap."]}, "run_times": {"this_property": ["Our DFT code, r²SCAN single point, 2 runs (10 atoms): 14 s (49 k-points) and 35 s (361 k-points) on 4 vCPUs (AMD EPYC).", "Our DFT code, r²SCAN single point with band energies, 2 runs (10 atoms, 196 k-points): 16 s (bands at 88 k-points) and 42 s (bands at 280 k-points) on 16 vCPUs (AMD EPYC).", "Our DFT code, r²SCAN single point with band energies (10 atoms, 196 k-points, bands at 3 k-points): 23 s on 4 vCPUs (AMD EPYC).", "Our DFT code, HSE06 single point (10 atoms, 64 k-points): 71 s on 16 vCPUs (AMD EPYC).", "Our DFT code, HSE06 single point with band energies, 2 runs (10 atoms, 64 k-points, bands at 3 k-points): 86 s to 1.9 min each on 16 vCPUs (AMD EPYC).", "Our DFT code, r²SCAN single point with band energies (10 atoms, 100 k-points, bands at 4 k-points): 10 s on 4 vCPUs (AMD EPYC).", "Our DFT code, r²SCAN DFPT permittivity and Born charges with their ground state (10 atoms, 25 k-points): 10 min on 4 vCPUs (Intel Xeon Platinum 8488C).", "Our DFT code, r²SCAN DFPT Γ-point phonons with their ground state (10 atoms, 25 k-points): 34 min on 4 vCPUs (AMD EPYC).", "pydefect, finite-size charge corrections, 31 runs: 2 to 6 s each on 4 vCPUs, summing to 92 s.", "Its runs, timed or not, include those on the perfect crystal, and any on an element, but not those behind its hull of competing phases."]}}